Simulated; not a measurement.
{"formula": "La4SiO8", "space_group": "Pnma", "property": "point defect", "of": {"defect": "C on O's site", "site": ["O", "4c", 0.3386, 0.25, 0.7605]}, "method": {"name": "r²SCAN supercell at one k-point, searched from several starting structures in PBEsol, corrected for its size, and set against HSE06's band edges", "program": "VASP 6.6.1, with our DFT code for the band edges and the permittivity, and pydefect 0.10.1 for the correction", "known_error": "Twenty-four acceptors' levels were 0.26 eV from measured ones on average, and mostly too deep; formation energies were 0.5 eV off for Schottky and Frenkel pairs, nearly all in halides, and a like calculation of neutral oxygen vacancies was 0.8 eV off."}, "notes": ["No charge more positive than +4 was calculated, though it may reach one, so a level may be missing, and the formation energy too high. Each charge's spin was chosen at a k-point that splits degenerate levels, and in PBEsol unless another came close there, so a higher one may be the true one. Only the nearest neighbours are listed, so longer bonds may be left out. HSE06 often makes so wide a gap too narrow, by a few tenths of an eV or, in the widest, by over 2 eV, so levels may lie further from one edge or both than is given, and one just inside the true gap may be missed. The edges' error also passes into the formation energies of charged states, and of those with a shallow or localised carrier.", "The remaining notes are on the crystal's structure and ground state.", "The gap in r²SCAN is typically 20 to 30% too narrow, by our tests."], "caution": "Some of these results are doubtful; see the notes after them.", "values": {"host_band_gap_eV": 5.7, "stable_charges": [4, 3, 0, -1, -2], "further_charges_may_be_stable": true, "transition_levels": [{"charges": "+4/+3", "above_valence_band_eV": 2.31, "below_conduction_band_eV": 3.4}, {"charges": "+3/0", "above_valence_band_eV": 2.67, "below_conduction_band_eV": 3.03}, {"charges": "0/-1", "above_valence_band_eV": 2.73, "below_conduction_band_eV": 2.97}, {"charges": "-1/-2", "above_valence_band_eV": 3.49, "below_conduction_band_eV": 2.21}], "formation_energy_with_fermi_level_at_valence_band_top_eV": {"+4": -6.92, "+3": -4.62, "+2": -1.87, "0": 3.4, "-1": 6.13, "-2": 9.62}, "formation_energy_with_fermi_level_in_mid_gap_eV": 3.28, "growth_for_these_energies": {"favours_the_defect": "most", "chemical_potentials_from_elements_at_0_K_eV": {"C": 0.0, "O": -4.92}, "in_equilibrium_with": ["elemental C", "solid La₂O₃ from the Materials Project", "solid SiC from the Materials Project"]}, "unpaired_electrons": {"+4": 0, "+3": 1, "0": 2, "-1": 1, "-2": 0}, "capture_of_a_carrier": {"charge_before": 3, "captures": "electron", "zero_phonon_line_eV": 2.95, "relaxation_energy_eV": 1.19, "mean_phonon_energy_meV": 79, "huang_rhys_factor": 15.1, "classical_barrier_to_nonradiative_capture_eV": 0.65, "emission_peak_if_radiative_eV": 1.76, "emission_width_at_300_K_eV": 0.76}}, "structure": {"cell": {"a": 18.127, "b": 7.642, "c": 5.795}, "sites": [["La", "4c", 0.0095, 0.25, 0.0124], ["La", "4c", 0.2185, 0.25, 0.0275], ["La", "8d", 0.1053, 0.0085, 0.514], ["Si", "4c", 0.3082, 0.25, 0.4927], ["O", "4c", 0.1166, 0.25, 0.2592], ["O", "4c", 0.1246, 0.25, 0.7688], ["O", "4c", 0.3386, 0.25, 0.7605], ["O", "4c", 0.3764, 0.25, 0.3014], ["O", "8d", 0.0043, 0.5148, 0.26], ["O", "8d", 0.2409, 0.5747, 0.9328]], "relaxed_in": "r²SCAN", "starting_structure": "a guess, made by putting other elements into another crystal's structure, and relaxing or resizing it with learned potentials"}, "ground_state": {"method": "r²SCAN", "program": "our DFT code", "energy_above_hull_meV_per_atom": 0, "magnetic_order": "none"}, "notes_on_the_results": {"notes": ["Charges from +4 to −2 were calculated, in a supercell of 104 atoms whose images lie 9.6 Å apart. There, at one mean-value k-point, away from Γ, VASP relaxed 24 defect structures with PBEsol, and then, with r²SCAN, the best at each charge that the defect held. A relaxation stops, often at its first step in the second functional, once it is predicted to gain under 4 meV more in the first or 8 meV in the second, and that gain is counted. One that runs out of steps may have up to 50 meV left. The size correction (after Kumagai and Oba) uses a static permittivity of 15.2 to 19.7 by axis. Of three sites it is on the one that is lowest at a charge of −2, by 0.39 and 1.50 eV in PBEsol. Its other charges were started only there, and on another site its levels may differ. Of the six sites that O has, only three were calculated.", "Aligned by the mean electrostatic potential, HSE06's valence-band top lies 0.66 eV below r²SCAN's, and its conduction-band bottom 0.48 eV above r²SCAN's, whose gap is 4.56 eV with the supercell's settings. Unless it is said below, a deep level stays put while those edges move, so its depth changes by that edge's shift.", "The level (+3/0) takes more than one electron at once (negative U), and there the charge +2 lies 0.08 eV higher and +1 lies 2.02 eV higher.", "At a charge of −2, it has 1 Si at 1.76 Å and 2 La at 2.54 Å, where O had 1 Si at 1.65 Å and 2 La at 2.66 Å. At a charge of −1, with one unpaired electron and 66% of the atoms' spin on one C, it has 1 Si at 1.81 Å and 2 La at 2.59 Å, where O had 1 Si at 1.65 Å and 2 La at 2.66 Å. At a charge of 0, with two unpaired electrons and 70% of the atoms' spin on one C, it has 1 Si at 1.84 Å and 2 La at 2.71 Å, where O had 1 Si at 1.65 Å and 2 La at 2.66 Å. At a charge of +3, with one unpaired electron and 69% of the atoms' spin on one C and two O, it has 2 O at 1.36 Å, where O had 1 Si at 1.65 Å (of which 1 Si is now 1.89 Å away), and lies 0.9 Å off the site, and 2 O atoms have moved 1.5 Å towards the defect's site. At a charge of +4, it has 2 O at 1.28 Å, where O had 1 Si at 1.65 Å (of which 1 Si is now 1.91 Å away), and lies 1.0 Å off the site, and 2 O atoms have moved 1.6 Å towards the defect's site.", "At a charge of +3 the defect can capture an electron from the conduction-band bottom, which frees 2.95 eV. The atoms then move, by 3.4 amu^½ Å in mass-weighted distance, and give 1.19 eV to phonons, so the emission peaks at 1.76 eV. Of that relaxation, 0.31 eV is the correction for the cell's size, mostly for the ions' polarisation beyond it. The motion and its forces are only those within the cell. By the forces that set off that motion, the phonons' mean energy is 79 meV, and so the Huang–Rhys factor is 15. That makes the band 0.72 eV wide at half its height in the cold, and 0.76 eV at 300 K. The two states' parabolas cross 0.65 eV up, which is the classical barrier to capture without light. Any error in HSE06's gap passes into these energies. This capture is at the level (+3/+2), 2.75 eV above the valence-band top and 2.95 eV below the conduction-band bottom. That isn't among the levels above, since the state at a charge of +2 misses being stable by 0.08 eV where it comes nearest. In that state, it has 2 O at 1.46 Å, where O had 1 Si at 1.65 Å (of which 1 Si is now 1.86 Å away), and lies 0.7 Å off the site, and 2 O atoms have moved 1.5 Å towards the defect's site. Stiff modes rule the phonons' mean energy, so the Huang–Rhys factor is a lower bound. In our tests in GaN, this method's emission peaks were 0.15 to 0.9 eV too low.", "Much of the conduction-band bottom lies on La, whose 4f levels r²SCAN misplaces, so the defect's levels are less sure than usual.", "With the Fermi level at the valence-band top, the formation energy is 2.75 eV at a charge of +1. By these runs that charge is never stable.", "O₂ is taken as no richer than at 1000 K and 1 bar, and all else is at 0 K. With the Fermi level less than 1.73 eV above the valence-band top, or less than 0.89 eV below the conduction-band bottom, its energy is below zero, so it would form until it had pushed the Fermi level back."]}, "run_times": {"this_property": ["Our DFT code, r²SCAN single point (52 atoms, 12 k-points): 14 s on 4 vCPUs (AMD EPYC).", "Our DFT code, HSE06 single point with band energies (52 atoms, 8 k-points, bands at 2 k-points): 5.4 min on 32 vCPUs (AMD EPYC).", "Our DFT code, r²SCAN single point with band energies (52 atoms, 30 k-points, bands at 4 k-points): 11 s on 16 vCPUs (AMD EPYC).", "Our DFT code, r²SCAN DFPT Γ-point phonons, permittivity and Born charges with their ground state (52 atoms, 12 k-points, further k-points of its own for the field's response): 3.9 min on 16 vCPUs (Intel Xeon).", "pydefect, finite-size charge corrections, 29 runs: 2 to 7 s each on 4 vCPUs, summing to 87 s.", "Its runs, timed or not, include those on the perfect crystal, and any on an element, but not those behind its hull of competing phases."]}}